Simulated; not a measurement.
{"formula": "KMnCl3", "space_group": "Pnma", "property": "dielectric response", "method": {"name": "r²SCAN+U (U = 1.7 eV on Mn) finite displacements for the vibrations and the Born charges, by forces and Berry phases, and HSE06 perturbation theory for the electronic permittivity, at 0 K, in its magnetic order", "program": "dft", "known_error": "In our tests of this method on magnetic insulators in which HSE06 gave a value, most of them with a U, the electronic permittivity was typically 5% from the measured one (12 crystals, whose mean errors reached 10%), and the static one typically 7% (15, many measured at room temperature, whose mean errors reached 21%)."}, "notes": ["Perturbation theory here doesn't take r²SCAN with spin, so the electronic permittivity is HSE06's, on the same structure.", "The indices and the reflectance, at normal incidence, hold well below the gap and above the vibrations, and the polarisability is by Clausius and Mossotti's relation. A single permittivity is a mean over directions, and the single index and the reflectance follow from the mean electronic permittivity. The principal indices are listed lowest first, and the birefringence is their spread.", "Tensors have x along a and y in the plane of a and b, and a Born tensor is that of the atom at its site's listed position, with a row for each direction of the field. An element's sites are numbered in the structure's order.", "The listed frequencies are harmonic, at Γ and transverse, with each degenerate set given once. Stability away from Γ wasn't calculated.", "The remaining notes are on the crystal's structure and ground state.", "In our tests on five chlorides and bromides, the gap in r²SCAN with a U was up to 1.5 eV too narrow.", "r²SCAN+U can choose the wrong magnetic order, or give one to a crystal that really has none."], "caution": "The crystal's structure or ground state is in some doubt; see the notes after the results.", "structure": {"cell": {"a": 7.136, "b": 9.994, "c": 6.98}, "sites": [["K", "4c", 0.0546, 0.25, 0.4852], ["Mn", "4a", 0, 0, 0], ["Cl", "4c", 0.4917, 0.25, 0.5687], ["Cl", "8d", 0.2068, 0.5349, 0.7055]], "relaxed_in": "r²SCAN+U (U = 1.7 eV on Mn)", "starting_structure": "a calculated one from the Materials Project"}, "values": {"static_permittivity": 9.05, "electronic_permittivity": 2.95, "ionic_permittivity": 6.1, "refractive_index": 1.72, "principal_refractive_indices": [1.714, 1.718, 1.719], "birefringence": 0.006, "reflectance_below_the_gap": 0.07, "electronic_polarisability_Å3_per_formula_unit": 11.7, "static_permittivity_tensor": [[9.11, 0, 0], [0, 9.07, 0], [0, 0, 8.98]], "electronic_permittivity_tensor": [[2.95, 0, 0], [0, 2.96, 0], [0, 0, 2.94]], "born_charges_e": [{"site": "K", "mean": 1.2, "tensor": [[1.19, 0, 0.05], [0, 1.22, 0], [0.04, 0, 1.2]]}, {"site": "Mn", "mean": 2.55, "tensor": [[2.56, -0.01, -0.12], [-0.01, 2.56, -0.12], [0.12, 0.15, 2.52]]}, {"site": "Cl1", "mean": -1.25, "tensor": [[-0.81, 0, -0.04], [0, -2.06, 0], [0, 0, -0.88]]}, {"site": "Cl2", "mean": -1.25, "tensor": [[-1.47, 0.02, 0.58], [0.02, -0.86, -0.01], [0.59, -0.02, -1.42]]}], "infrared_active_frequencies_cm-1": [67, 72, 75, 93, 93, 98, 102, 107, 109, 113, 117, 130, 133, 135, 144, 145, 180, 184, 188, 189, 202, 217, 223, 225, 230], "permittivity_that_each_adds": [0.14, 0.04, 0.18, 0.06, 0.02, 0.09, 0.25, 0.33, 0.06, 0.58, 0.89, 0.88, 0.96, 0.2, 0.24, 0.1, 0.07, 0.11, 0.01, 0.01, 0.04, 0.02, 0.29, 0.25, 0.29], "other_optical_frequencies_cm-1": [56, 62, 65, 68, 74, 77, 83, 91, 93, 98, 100, 101, 102, 103, 115, 129, 131, 133, 136, 150, 151, 152, 154, 161, 163, 170, 182, 219, 221, 243, 258, 279], "highest_polar_longitudinal_frequency_cm-1": 284}, "ground_state": {"method": "r²SCAN+U", "program": "dft", "energy_above_hull_meV_per_atom": 5, "magnetic_order": "antiferromagnetic"}, "notes_on_the_results": {"notes": ["Of the 6.10 that the ions add to the mean permittivity, 0.96 comes from the vibration at 133 cm⁻¹ (kinetic energy 64% Cl, 20% K and 17% Mn), 0.89 from that at 117 cm⁻¹ (63% Cl, 25% Mn and 13% K) and 0.88 from that at 130 cm⁻¹ (52% Cl, 25% K and 23% Mn). The lowest vibration that adds 0.1 or more is at 67 cm⁻¹ (50% Cl and 48% Mn), and adds 0.14. The polar vibrations' mean frequency, weighted by what each adds and taken over inverse squares, is 121 cm⁻¹.", "The lowest optical vibration's kinetic energy is 49% Cl, 31% Mn and 20% K, and the highest one's 100% Cl.", "The structure's symmetry forbids piezoelectricity.", "For comparison, the crystal was relaxed again and calculated wholly in PBEsol, with a U of 3.9 eV on Mn. Its volume there is 2.5% smaller. Its gap on the k-mesh is then 4.29 eV. That gives a mean electronic permittivity of 3.23 and a static one of 9.57, with the lowest vibration at 53 cm⁻¹. That relaxation, and any run in PBEsol with phonons or Berry phases, count in this record's times, but not in its values.", "The remaining notes are on the crystal's structure and ground state.", "The crystal lies 5 meV per atom above another structure of this formula, one from the Materials Project in space group Pnma too but with its atoms arranged differently."]}, "run_times": {"this_property": ["r²SCAN+U finite-difference Γ-point phonons with their ground state (20 atoms, 24 k-points, spin-polarised): 7.9 min on 16 vCPUs (Intel Xeon).", "r²SCAN+U single point with Berry-phase polarisation, 18 runs (20 atoms, 48 k-points, spin-polarised): 18 to 65 s each on 16 vCPUs, summing to 11 min.", "HSE06 single point (20 atoms, 8 k-points, spin-polarised): 51 s on 16 vCPUs (Intel Xeon).", "HSE06 DFPT permittivity and Born charges with their ground state (20 atoms, 8 k-points, further k-points of its own for the field's response, spin-polarised): 7.3 min on 32 vCPUs (Intel Xeon).", "PBEsol+U single point (20 atoms, 24 k-points, spin-polarised): 38 s on 4 vCPUs (Intel Xeon).", "PBEsol+U single point (20 atoms, 90 k-points, spin-polarised): 38 s on 16 vCPUs (Intel Xeon).", "PBEsol+U relaxation (20 atoms, 24 k-points, spin-polarised, 5 steps): 15 s on 16 vCPUs (Intel Xeon).", "PBEsol+U single point with band energies, 2 runs (20 atoms, 90 k-points, spin-polarised): 46 s (bands at 75 k-points) and 55 s (bands at 39 k-points) on 16 vCPUs (Intel Xeon).", "PBEsol+U DFPT Γ-point phonons, permittivity and Born charges with their ground state (20 atoms, 24 k-points, further k-points of its own for the field's response, spin-polarised): 5.1 min on 16 vCPUs (Intel Xeon).", "Together these used 11 vCPU-hours."]}}